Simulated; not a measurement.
{"formula": "FeRh4ZnAl2", "space_group": "P4/mmm", "property": "electric field gradients and quadrupole couplings", "method": {"name": "r²SCAN", "program": "dft", "known_error": "In our tests on 74 crystals, none a known magnet or with a U, 83 quadrupole couplings lay typically 10% from the measured ones, but small ones can be far off, and in four salts with nearly degenerate d orbitals Fe's Mössbauer splittings were mostly 1.6 to 3 times too large."}, "notes": ["The gradients are for atoms at rest. Vzz is the tensor's principal value of largest size. A coupling is the size of eQVzz/h, for the isotope's tabulated quadrupole moment Q (Stone, IAEA, INDC(NDS)-0833, 2021). A site's number counts its element's sites in the structure's order.", "The gradients are those of the magnetic state, whose order, uneven filling of the orbitals or slight distortion can give a site a gradient or an asymmetry that the structure's symmetry forbids. Where it makes a site's atoms differ, the largest is given. An NQR line leaves out the hyperfine field of that order, which would split it.", "The remaining notes are on the crystal's structure and ground state.", "r²SCAN puts the magnetic metals Cr, Fe and Co too low in energy beside many of their compounds, so one that has been made can seem unstable, most of all where that element is among its competing phases.", "r²SCAN can give a metal moments that are too large, or that the real one lacks, and can choose the wrong order."], "caution": "Some of these results are doubtful; see the notes after them.", "structure": {"cell": {"a": 4.214, "c": 5.965}, "sites": [["Fe", "1a", 0, 0, 0], ["Rh", "4i", 0, 0.5, 0.2481], ["Zn", "1d", 0.5, 0.5, 0.5], ["Al", "1b", 0, 0, 0.5], ["Al", "1c", 0.5, 0.5, 0]], "relaxed_in": "r²SCAN", "starting_structure": "a calculated one from the Open Quantum Materials Database"}, "values": {"sites": {"Fe": {"Vzz_1e21_V_per_m2": 1.0, "asymmetry": 0.0}, "Rh": {"Vzz_1e21_V_per_m2": 1.29, "asymmetry": 0.16}, "Zn": {"Vzz_1e21_V_per_m2": -0.06, "asymmetry": 0.0, "isotope": "67Zn", "quadrupole_coupling_size_MHz": 0.172, "highest_NQR_line_MHz": 0.051}, "Al1": {"Vzz_1e21_V_per_m2": -0.29, "asymmetry": 0.0, "Vzz_axis": "along c", "isotope": "27Al", "quadrupole_coupling_size_MHz": 1.03, "highest_NQR_line_MHz": 0.31}, "Al2": {"Vzz_1e21_V_per_m2": 0.28, "asymmetry": 0.0, "Vzz_axis": "along c", "isotope": "27Al", "quadrupole_coupling_size_MHz": 0.981, "highest_NQR_line_MHz": 0.294}}}, "ground_state": {"method": "r²SCAN", "program": "dft", "energy_above_hull_meV_per_atom": 13, "magnetic_order": "ferromagnetic"}, "notes_on_the_results": {"notes": ["By Löwdin's projections, Al1's p orbital along the axis of Vzz holds 0.82 electrons, and the two across it 0.82 each on average; Al2's p orbital along the axis of Vzz holds 0.81 electrons, and the two across it 0.80 each on average. These counts move charge from anions to cations, so they compare only between sites with like neighbours, and to about 0.03 electron. In our tests an imbalance of under 0.2 electron followed the gradient poorly.", "At Fe, Rh and Zn, a coarser mesh of k-points may change the gradient by up to a quarter, or by 0.04 × 10²¹ V/m² where it is small."]}, "run_times": {"this_property": ["r²SCAN single point with electric field gradients, 2 runs (8 atoms, spin-polarised): 26 s (1,694 k-points) and 41 s (3,600 k-points) on 16 vCPUs (AMD EPYC).", "r²SCAN single point (8 atoms, 810 k-points, spin-polarised): 66 s on 4 vCPUs (AMD EPYC).", "Together these used 22 vCPU-minutes."]}}